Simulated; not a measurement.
{"formula": "Rb2MnBr6", "space_group": "Fm-3m", "property": "effective masses", "method": {"name": "r²SCAN+U+rVV10 without spin–orbit coupling or phonons, as the bare bands' conductivity masses, averaged over each edge's carriers at 300 K", "program": "The DFT code and BoltzTraP2 26.3.1", "known_error": "We have no test on magnets, whose masses depend strongly on the functional and the U."}, "notes": ["The distance to the next band is the least at one k-point, among the states within 0.1 eV of the edge.", "The masses are averaged over magnetic domains.", "Spin–orbit coupling splits a degenerate valence top, and in our tests on nine cubic crystals made the holes' density-of-states mass 1.8 times lighter.", "The moments are held in their order, which a real crystal may have lost at 300 K. Another order, even of nearly the same energy, can halve or double a heavy mass.", "These masses can depend strongly on the U, and with the same U two codes differed by a quarter in one of our tests. Real carriers in such a crystal may hop as small polarons, which are left out.", "The remaining notes are on the crystal's structure and ground state.", "In our tests on five chlorides and bromides, the gap in r²SCAN with a U was up to 1.5 eV too narrow.", "r²SCAN+U+rVV10 can choose the wrong magnetic order, or give one to a crystal that really has none."], "caution": "Some of these results are doubtful; see the notes after them.", "structure": {"cell": {"a": 10.295}, "sites": [["Rb", "8c", 0.25, 0.25, 0.25], ["Mn", "4a", 0, 0, 0], ["Br", "24e", 0.2408, 0, 0]], "relaxed_in": "r²SCAN+U+rVV10 (U = 1.7 eV on Mn)", "starting_structure": "a calculated one from the Alexandria database"}, "values": {"electron_mass_mₑ": 1.4, "electron_density_of_states_mass_mₑ": 4.3, "effective_density_of_conduction_states_at_300_K_per_cm3": 2.3e+20, "distance_to_the_next_conduction_band_of_its_spin_eV": 0.32, "hole_mass_mₑ": 1.4, "hole_density_of_states_mass_mₑ": 5.4, "effective_density_of_valence_states_at_300_K_per_cm3": 3.2e+20, "distance_to_the_next_valence_band_of_its_spin_eV": 0.0}, "ground_state": {"method": "r²SCAN+U+rVV10", "program": "dft", "energy_above_hull_meV_per_atom": 25, "magnetic_order": "antiferromagnetic"}, "notes_on_the_results": {"notes": ["Three bands of one spin meet at the valence top, to within 5 meV.", "The gap of these bands, 0.43 eV, is well under HSE06's, 1.11, but HSE06 can overstate the gaps of such compounds, so either may be the nearer.", "The real crystal may be a metal, without these band edges.", "The magnetic cell is twice as large as the crystal's primitive cell. That folds the bands, so the next band can be the same one, brought from another wavevector."]}, "run_times": {"this_property": ["r²SCAN+U+rVV10 single point with band energies, 7 runs (18 atoms, 256 k-points, spin-polarised): from 13 s (bands at 1 k-point) to 2.0 min (bands at 320 k-points) on 16 vCPUs, summing to 7.1 min.", "BoltzTraP2, band interpolation and Boltzmann transport (18 atoms, 24 bands, 619 irreducible k-points): 13 s on 4 vCPUs (Intel Xeon).", "Together these used 1.9 vCPU-hours."]}}